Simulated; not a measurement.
{"material": "amorphous SiO₂/largely crystalline HfO₂ with an oxide layer of 50% La and 50% W, at 10.9×10¹⁴ cations/cm²", "family": "thinner and thicker dipole layers between amorphous silica and largely crystalline hafnia", "design": {"dopant": "W", "codopant": "La", "share": 50, "cations": 12}, "added_cations_1e14_per_cm2": {"La": 5.44, "W": 5.44}, "method": "Learned potentials made this structure. NEP89 quenched the two films, and PET-MAD relaxed them, and then, with every mass set to 25 u, melted the middle of the stack at 5000 K, held it at 3200 K for 4.5 ps, cooled it to 1400 K in 9 ps and then to 100 K, and relaxed it. r²SCAN at 500 eV (PAW, Γ point, dipole correction) then relaxed it for up to 12 steps, towards 0.12 eV/Å. Atoms tagged 0 stayed where the potentials put them, and those tagged 2 moved as one body. The undoped stacks' and crystalline oxides' values were calculated beforehand in the DFT code, with the same PAW files. A threshold shift is the vacuum step of a blank, which is the same stack with a layer of HfO₂, less this stack's. The blank's layer has as many cations as this one. What HSE06 adds to the blank is taken from a blank with eight. No cell was tested for whether bonds still join the silica to the hafnia.", "check_against_measurements": "At this dose the method failed its check. With La, Al and Y, mean shifts from the blank were 0.37 V off, where predicting no shift gives 0.29, though the three came out in the measured order. From the stack with no layer, which wasn't the check's zero, they were 0.20 V off. The measured values were interpolated or scaled from other doses, and the other elements and quantities are unchecked at this one. Measured with La alone, in other stacks: −55 mV for each 10¹⁴/cm² (Suarez-Segovia et al., IEEE Electron Device Letters), and −0.35 V from a cap of unknown dose (Sato et al., VLSI Symposium 2008). No measured shift was compared for W.", "limits": "There is no silicon channel, gate metal or fixed charge, and the layer was put at the interface by hand. The potentials have no explicit long-range electrostatics. PET-MAD's energies favour large dipoles more than r²SCAN's do, so it probably exaggerates differences between layers. The slab's free faces can set its gap. The melt's height is fixed by an assumed volume for each oxide, which the added thickness mostly repeats.", "note": "This is one small glass. Its step scatters from glass to glass by 0.6 to 1.2 V, depending on the layer, so only the mean of many is a prediction. A state's shares are as the DFT code divides it among the atoms, and another division would give other shares.", "zero_of_the_shifts": "The blank only adds HfO₂ to HfO₂, which should shift nothing, yet its vacuum step lies 0.41 ± 0.05 V from that of the stack with no layer, for an unknown cause. So the zero of these shifts is unsure by about that much, and those from the blank were mostly more negative than the measured ones.", "threshold_shift_of_all_cells_V": {"mean": -0.725, "standard_error": 0.071, "cells": 125, "mean_from_the_stack_with_no_layer": -0.318}, "r2SCAN": {"vacuum_step_hafnia_less_silica_eV": -0.581, "slab_gap_eV": 2.927, "highest_filled_state_shares": {"O": 0.95, "Si": 0.0, "Hf": 0.04, "W": 0.0, "La": 0.01}, "lowest_empty_state_shares": {"O": 0.4, "Si": 0.01, "Hf": 0.02, "W": 0.54, "La": 0.02}, "threshold_shift_V": -0.486, "largest_force_left_eV_per_angstrom": 0.105, "dopants": {"La": {"effective_coordination_number": 6.05, "oxygen_bond_angstrom": 2.462, "share_of_its_oxygens_on_Si": 0.29, "share_of_its_oxygens_on_Hf": 0.39}, "W": {"effective_coordination_number": 4.57, "oxygen_bond_angstrom": 1.84, "share_of_its_oxygens_on_Si": 0.14, "share_of_its_oxygens_on_Hf": 0.39}}, "Si_O_Si_bridges": 42, "oxygens_on_one_Si": 12, "O_O_bonds": 0}, "structure_from_the_learned_potentials": {"cell_angstrom": [10.5, 10.5, 32.0], "elements": "O O Si O Si O Si O O O O Si O Si O O Si O O O O O O Si O O O O Si O O O Si Si Si O O Si O O Si O Si O O Si Si O O Si O Si Si O Si Si O O O O O O O O O O O Si O O Si Si Hf O O Hf O Hf Hf O O O O O O Hf O Hf O O O O O Hf Hf O Hf Hf O O Hf Hf O O Hf Hf Hf O O Hf O Hf O O O O O O Hf Hf O O O Hf O Hf O O O O O O O O O O O O Hf O O O Hf Hf O O W O La La O O O O O O O O W La La O O W W O O O O O O O O W La La O O O W O O O", "tags": "111000110001001010101111110011110111101001001100010100001011100110110101222222112212222211212222122111211211212111222212121211211121111121121121111111111111111111111111111111111111111", "positions_angstrom": [[7.593, 4.83, 15.163], [3.139, 5.658, 10.121], [0.461, 6.202, 10.888], [10.055, 2.446, 9.085], [4.059, 4.326, 6.135], [10.076, 6.903, 7.927], [3.09, 5.874, 11.767], [4.14, 8.93, 14.483], [9.13, 8.247, 6.048], [6.52, 6.773, 7.89], [8.006, 0.011, 5.98], [3.888, 8.761, 12.931], [5.602, 4.932, 6.069], [1.937, 6.441, 5.827], [1.028, 7.346, 9.883], [5.473, 0.71, 6.718], [7.231, 1.532, 18.736], [7.048, 4.171, 8.122], [8.605, 9.036, 12.111], [9.766, 10.467, 7.833], [8.896, 0.528, 10.38], [5.398, 8.228, 9.742], [3.025, 9.109, 10.293], [3.497, 1.476, 9.569], [5.472, 4.908, 9.786], [9.598, 6.61, 11.64], [3.003, 5.303, 5.289], [2.064, 6.485, 7.452], [9.561, 10.27, 11.668], [1.875, 8.516, 15.985], [3.715, 3.045, 9.8], [3.624, 4.574, 12.491], [3.913, 1.186, 6.562], [8.3, 7.54, 11.602], [6.816, 3.99, 9.687], [5.014, 9.478, 11.991], [1.505, 6.05, 12.092], [9.46, 9.825, 6.343], [6.398, 2.647, 10.567], [7.665, 1.368, 8.175], [1.809, 9.397, 6.085], [8.292, 4.212, 10.347], [6.841, 5.403, 7.067], [6.835, 9.361, 8.094], [7.908, 7.621, 10.027], [9.808, 3.551, 10.314], [6.793, 7.977, 8.949], [0.389, 10.054, 5.559], [3.007, 0.001, 5.852], [4.626, 9.453, 10.409], [3.948, 2.685, 5.843], [3.941, 4.555, 9.247], [1.074, 7.456, 8.288], [0.328, 6.162, 5.522], [9.141, 1.09, 8.849], [9.542, 6.713, 6.4], [2.514, 9.74, 12.724], [3.537, 4.511, 7.616], [4.78, 0.475, 9.846], [4.316, 10.001, 17.016], [0.286, 4.806, 10.069], [3.166, 1.264, 8.007], [1.465, 8.93, 7.647], [10.114, 2.93, 11.794], [3.757, 7.246, 12.364], [2.218, 7.992, 5.323], [0.468, 9.701, 11.081], [5.275, 0.751, 16.607], [8.254, 5.712, 6.287], [2.308, 1.043, 10.61], [6.946, 0.243, 7.224], [2.021, 10.041, 11.171], [9.876, 8.861, 26.274], [2.872, 2.364, 24.705], [8.121, 4.768, 26.7], [8.124, 0.954, 25.185], [9.87, 2.366, 24.702], [4.623, 0.954, 25.188], [6.328, 4.972, 22.102], [9.77, 0.212, 21.167], [2.872, 7.612, 24.688], [1.124, 10.006, 26.706], [5.318, 7.413, 18.27], [8.127, 10.01, 26.706], [9.874, 5.084, 24.886], [6.374, 8.863, 26.278], [6.372, 10.338, 24.896], [1.125, 6.199, 25.168], [10.424, 8.583, 19.214], [8.207, 0.917, 23.09], [4.62, 10.009, 26.711], [1.699, 6.126, 23.065], [9.879, 7.612, 24.686], [2.874, 3.617, 26.286], [6.373, 3.62, 26.282], [8.121, 2.324, 26.657], [2.835, 4.384, 22.785], [9.872, 3.618, 26.284], [9.875, 10.338, 24.89], [6.699, 9.497, 20.94], [2.872, 7.776, 22.596], [6.42, 1.828, 22.284], [4.625, 2.322, 26.662], [4.736, 8.435, 22.792], [6.658, 8.049, 22.502], [1.124, 0.953, 25.184], [9.706, 2.302, 22.394], [0.865, 1.009, 23.036], [1.124, 7.563, 26.644], [10.09, 9.666, 22.878], [1.124, 4.762, 26.702], [9.655, 6.53, 18.212], [4.676, 0.881, 23.047], [1.255, 6.597, 17.862], [6.374, 5.085, 24.88], [8.126, 7.57, 26.64], [6.369, 2.365, 24.701], [2.875, 5.082, 24.888], [2.956, 0.729, 22.026], [8.124, 6.203, 25.166], [7.623, 6.236, 23.04], [4.625, 4.766, 26.702], [7.781, 3.391, 22.372], [2.873, 8.86, 26.276], [10.286, 5.544, 20.017], [6.61, 6.228, 19.078], [1.119, 2.319, 26.659], [1.286, 8.86, 23.036], [1.378, 2.167, 13.918], [6.138, 6.798, 21.038], [6.376, 7.615, 24.688], [5.694, 1.472, 18.073], [2.519, 2.667, 21.545], [2.553, 5.072, 20.914], [10.375, 4.704, 17.159], [10.072, 2.817, 20.48], [4.627, 7.569, 26.64], [1.992, 3.211, 16.398], [8.608, 9.362, 20.172], [2.874, 10.337, 24.892], [8.72, 8.491, 22.081], [4.468, 5.724, 23.013], [4.624, 6.201, 25.167], [8.832, 3.768, 16.412], [7.908, 2.236, 13.184], [7.984, 0.067, 18.547], [6.745, 6.162, 14.31], [9.421, 1.902, 15.397], [3.521, 3.696, 14.493], [4.657, 9.459, 19.601], [2.606, 8.746, 18.512], [0.645, 10.442, 17.116], [4.044, 1.025, 20.367], [3.599, 4.959, 17.878], [5.038, 3.352, 22.178], [7.988, 5.406, 17.74], [0.584, 3.913, 22.46], [9.899, 4.073, 14.34], [0.801, 4.19, 20.535], [8.711, 10.146, 16.134], [3.98, 7.515, 16.398], [7.126, 7.557, 15.27], [7.2, 6.897, 12.613], [1.033, 8.755, 17.689], [6.424, 2.807, 12.435], [6.916, 1.765, 20.309], [8.059, 2.576, 17.81], [1.63, 3.668, 18.985], [9.763, 8.03, 16.834], [5.047, 5.906, 14.767], [6.656, 0.335, 15.908], [4.284, 1.724, 15.763], [8.168, 7.473, 19.329], [1.935, 4.829, 17.156], [4.081, 3.233, 19.704], [2.475, 0.167, 15.304], [6.08, 4.545, 20.039], [2.914, 9.352, 21.203], [6.343, 4.495, 12.883], [10.125, 2.454, 13.666], [2.424, 5.631, 15.611], [9.855, 0.544, 13.05], [5.022, 2.051, 13.15]]}, "structure_after_r2SCAN": {"cell_angstrom": [10.5, 10.5, 32.0], "elements": "O O Si O Si O Si O O O O Si O Si O O Si O O O O O O Si O O O O Si O O O Si Si Si O O Si O O Si O Si O O Si Si O O Si O Si Si O Si Si O O O O O O O O O O O Si O O Si Si Hf O O Hf O Hf Hf O O O O O O Hf O Hf O O O O O Hf Hf O Hf Hf O O Hf Hf O O Hf Hf Hf O O Hf O Hf O O O O O O Hf Hf O O O Hf O Hf O O O O O O O O O O O O Hf O O O Hf Hf O O W O La La O O O O O O O O W La La O O W W O O O O O O O O W La La O O O W O O O", "tags": "111000110001001010101111110011110111101001001100010100001011100110110101222222112212222211212222122111211211212111222212121211211121111121121121111111111111111111111111111111111111111", "positions_angstrom": [[7.616, 4.665, 15.035], [3.161, 5.682, 10.077], [0.501, 6.179, 10.874], [10.055, 2.446, 9.085], [4.059, 4.326, 6.135], [10.076, 6.903, 7.927], [3.128, 5.875, 11.728], [4.17, 8.916, 14.441], [9.13, 8.247, 6.048], [6.52, 6.773, 7.89], [8.006, 0.011, 5.98], [3.895, 8.753, 12.9], [5.602, 4.932, 6.069], [1.937, 6.441, 5.827], [1.045, 7.336, 9.876], [5.473, 0.71, 6.718], [7.359, 1.363, 18.533], [7.048, 4.171, 8.122], [8.616, 8.973, 12.062], [9.766, 10.467, 7.833], [8.878, 0.495, 10.359], [5.417, 8.218, 9.754], [3.039, 9.108, 10.235], [3.513, 1.472, 9.567], [5.491, 4.893, 9.802], [9.632, 6.572, 11.616], [3.003, 5.303, 5.289], [2.064, 6.485, 7.452], [9.575, 10.202, 11.605], [1.857, 8.463, 15.812], [3.734, 3.04, 9.79], [3.68, 4.555, 12.388], [3.913, 1.186, 6.562], [8.321, 7.476, 11.541], [6.842, 3.993, 9.685], [5.009, 9.492, 11.964], [1.548, 6.036, 12.071], [9.46, 9.825, 6.343], [6.47, 2.587, 10.455], [7.665, 1.368, 8.175], [1.809, 9.397, 6.085], [8.317, 4.232, 10.339], [6.841, 5.403, 7.067], [6.835, 9.361, 8.094], [7.951, 7.598, 9.967], [9.825, 3.55, 10.305], [6.793, 7.977, 8.949], [0.389, 10.054, 5.559], [3.007, 0.001, 5.852], [4.634, 9.453, 10.387], [3.948, 2.685, 5.843], [3.96, 4.552, 9.247], [1.074, 7.456, 8.288], [0.328, 6.162, 5.522], [9.141, 1.09, 8.849], [9.542, 6.713, 6.4], [2.499, 9.687, 12.675], [3.537, 4.511, 7.616], [4.799, 0.472, 9.816], [4.366, 9.915, 16.939], [0.325, 4.786, 10.052], [3.166, 1.264, 8.007], [1.465, 8.93, 7.647], [10.128, 2.879, 11.748], [3.795, 7.241, 12.316], [2.218, 7.992, 5.323], [0.477, 9.673, 10.979], [5.361, 0.606, 16.454], [8.254, 5.712, 6.287], [2.327, 1.032, 10.603], [6.946, 0.243, 7.224], [2.025, 10.017, 11.128], [10.007, 8.672, 26.022], [3.003, 2.175, 24.454], [8.252, 4.579, 26.449], [8.255, 0.765, 24.934], [10.001, 2.177, 24.451], [4.754, 0.765, 24.937], [6.475, 4.772, 21.838], [9.892, 0.026, 20.91], [3.003, 7.423, 24.437], [1.255, 9.817, 26.454], [5.444, 7.284, 18.034], [8.258, 9.821, 26.455], [10.005, 4.896, 24.634], [6.505, 8.674, 26.026], [6.503, 10.15, 24.645], [1.256, 6.011, 24.917], [10.54, 8.356, 19.097], [8.346, 0.724, 22.846], [4.751, 9.82, 26.46], [1.828, 5.932, 22.824], [10.01, 7.423, 24.434], [3.005, 3.428, 26.035], [6.504, 3.432, 26.03], [8.252, 2.135, 26.406], [3.003, 4.194, 22.56], [10.003, 3.429, 26.033], [10.006, 10.15, 24.639], [6.814, 9.356, 20.757], [2.954, 7.597, 22.357], [6.542, 1.612, 22.061], [4.756, 2.133, 26.41], [4.836, 8.221, 22.489], [6.774, 7.857, 22.269], [1.255, 0.764, 24.933], [9.827, 2.134, 22.151], [0.991, 0.824, 22.781], [1.254, 7.375, 26.393], [10.207, 9.49, 22.632], [1.255, 4.573, 26.451], [9.794, 6.341, 18.07], [4.796, 0.693, 22.805], [1.388, 6.424, 17.658], [6.505, 4.896, 24.629], [8.257, 7.381, 26.388], [6.5, 2.176, 24.45], [3.006, 4.893, 24.637], [3.059, 0.568, 21.791], [8.255, 6.014, 24.915], [7.743, 6.048, 22.785], [4.756, 4.578, 26.451], [7.916, 3.194, 22.13], [3.004, 8.672, 26.025], [10.446, 5.388, 19.852], [6.709, 6.073, 18.839], [1.25, 2.13, 26.407], [1.392, 8.677, 22.861], [1.468, 2.068, 13.76], [6.266, 6.62, 20.787], [6.507, 7.426, 24.436], [5.828, 1.373, 17.868], [2.638, 2.501, 21.294], [2.716, 4.903, 20.712], [10.496, 4.519, 17.032], [10.224, 2.655, 20.247], [4.758, 7.38, 26.388], [2.103, 3.028, 16.191], [8.707, 9.191, 19.957], [3.004, 10.148, 24.641], [8.837, 8.311, 21.846], [4.626, 5.521, 22.785], [4.755, 6.012, 24.916], [8.925, 3.65, 16.284], [7.934, 2.105, 13.126], [8.06, -0.125, 18.319], [6.836, 6.048, 14.204], [9.541, 1.724, 15.277], [3.653, 3.59, 14.347], [4.756, 9.245, 19.454], [2.7, 8.531, 18.313], [0.708, 10.342, 17.109], [4.169, 0.843, 20.15], [3.73, 4.8, 17.616], [5.18, 3.16, 21.916], [8.123, 5.239, 17.538], [0.732, 3.719, 22.245], [9.974, 3.958, 14.295], [0.963, 4.012, 20.337], [8.742, 9.901, 15.894], [3.948, 7.412, 16.279], [7.36, 7.436, 15.111], [7.198, 6.778, 12.475], [1.089, 8.628, 17.555], [6.479, 2.68, 12.33], [7.06, 1.58, 20.103], [8.2, 2.418, 17.651], [1.787, 3.518, 18.774], [9.876, 7.888, 16.706], [5.136, 5.883, 14.682], [6.708, 0.137, 15.721], [4.391, 1.596, 15.607], [8.27, 7.297, 19.113], [2.036, 4.661, 16.961], [4.234, 3.046, 19.474], [2.487, 0.171, 15.305], [6.214, 4.365, 19.778], [2.964, 9.202, 20.984], [6.363, 4.356, 12.818], [10.206, 2.337, 13.603], [2.467, 5.471, 15.398], [9.898, 0.443, 12.993], [5.053, 1.906, 12.966]]}, "run_times": ["melt and quench of 2 cells with the learned potential PET-MAD, 64 runs (183 atoms): 2,870 to 6,989 s each on 4 vCPUs (AMD EPYC, Intel Xeon).", "r²SCAN relaxation, 127 runs (183 atoms): 169 to 1,057 s each on 16 vCPUs (AMD EPYC, Intel Xeon).", "HSE06 single point, 3 runs (183 atoms): 567 to 1,254 s each on 16 vCPUs (AMD EPYC, Intel Xeon)."]}